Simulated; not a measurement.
{"property": "migration barrier, by several methods", "host": "CdTe", "host_structure": "zinc-blende", "defect": "interstitial Sb", "charge": 3, "unpaired_electrons": 0, "definition": "The highest point of the lowest path that was found on which the guest can travel without end in at least one direction, counted from the defect's lowest form (a form is a relaxed local minimum), at a fixed charge and spin. As for diffusion in equilibrium, the path needn't pass through that form, though a guest that starts there has to get out of it first. The guest may take a host atom's site while that atom stays beside it (within 3.3 Å for the lowest form, unless the path has a lower one, and about 4.7 Å on the way, or 0.3 Å more in the larger cell). It leaves out the energy to form the defect, and any trapping at others. That path is r²SCAN's, for travel in all three dimensions. A rough first look in r²SCAN tried the charges +3, +1, 0 and −1. This one was taken as the lowest of those over part of the gap. It needn't be the stable one at a given Fermi level.", "in_every_method": "The structures are r²SCAN's, in fixed supercells on the host's r²SCAN lattice, and the other methods' values are at those. A method shares the doubts of those that it builds on. There is no zero-point, thermal or spin–orbit term, and the two functionals have no added dispersion term. The values are for supercells with no spin polarisation, and a state with opposite moments on two parts of the defect can be lower. A charged cell has a uniform background, and no correction, which would nearly cancel in a barrier.", "check_against_measurements": "Only the two functionals were set against measurements of anything like this defect. The search can miss a lower form or path, which no later method would mend, and a measured barrier can include trapping or be along a harder direction.", "methods": [{"method": "r²SCAN", "program": "dft", "how": "Plane-wave PAW DFT, on the host's r²SCAN lattice, with the supercell fixed and all atoms free. Forms were relaxed from many starts and joined by climbing-image elastic bands, in r²SCAN at 420 eV, in 64 sites with 2×2×2 k-points. The search then went on from its low forms and hops in 128 sites with one mean-value k-point. In all it took 81 relaxations and 52 bands in r²SCAN. r²SCAN's barrier is from single points on the deciding structures, at 520 eV with 2×2×2 k-points. Those runs were made earlier, and aren't among the times below.", "known_error": "It missed 10 loosely measured barriers of interstitials, most in nitrides, by 0.43 eV on average (at worst 1.15 too low).", "barrier_eV": 0.51}, {"method": "HSE06", "program": "dft", "how": "r²SCAN's value, plus the change from r²SCAN to HSE06 in self-consistent single points, in 64 sites at 520 eV with 2×2×2 k-points.", "known_error": "With its own structures it did about as well as r²SCAN on those.", "barrier_eV": 0.57}, {"method": "RPA+ on r²SCAN's orbitals", "program": "dft", "how": "r²SCAN's value, plus the change from r²SCAN to exact exchange with random-phase correlation and a local short-range correction, evaluated once on r²SCAN's orbitals. That is for the whole cell of 64 sites at 500 eV, without the cores' correlation, at the one k-point (½, ½, 0).", "known_error": "It wasn't checked on this sort of defect, and was no nearer than r²SCAN to other guests' measured barriers. Another k-point moved its change by up to 0.24 eV in a test with a small gap, and by 0.03 or less in four others.", "barrier_eV": 0.53, "each_run_with_its_scf": ["114.6 minutes on 32 vCPUs, with 43 GiB", "147.2 minutes on 32 vCPUs, with 43 GiB"]}, {"method": "RPA+ on HSE06's orbitals", "program": "dft", "how": "HSE06's value, plus the change from HSE06 to exact exchange with random-phase correlation and a local short-range correction, evaluated once on HSE06's orbitals. That is for the whole cell of 64 sites at 500 eV, without the cores' correlation, at the one k-point (½, ½, 0).", "known_error": "It wasn't checked on this sort of defect, and was no nearer than r²SCAN to other guests' measured barriers. Other k-points moved its change by up to 0.05 eV in five hops in Si and Ge.", "barrier_eV": 0.55, "each_run_with_its_scf": ["129.9 minutes on 60 vCPUs, with 52 GiB", "116.0 minutes on 60 vCPUs, with 52 GiB"]}, {"method": "CCSD(T) embedded in RPA+", "program": "dft", "how": "The value in RPA+ on HSE06's orbitals, plus the change when coupled cluster with singles, doubles and perturbative triples replaces it for a region around the defect, in the same cell and at the same k-point. It keeps about 8 to 11 virtual natural orbitals for each occupied one, with an MP2 correction for more. The rest of the crystal stays in RPA+.", "known_error": "It wasn't checked on this sort of defect, and was no nearer than r²SCAN to other guests' measured barriers. A larger region or more virtual orbitals moved it by up to 0.03 eV in five simple closed-shell hops.", "why_null": "It wasn't run, since a region of whole shells, with all the nearest neighbours of the atoms that change, would have over about 48 occupied orbitals, the limit that was set for these machines' memory.", "barrier_eV": null}], "structures": {"about": "r²SCAN's places in the smaller cell, in Å, of the atoms near the change, at the minimum and then at the saddle, where like atoms are paired by nearness. The saddle needn't lie beside the minimum, so the arrows needn't show a single hop, and an atom's periodic image may be nearer to the guest than the place that is shown.", "unit_cell_ang": [[6.557, 0.0, 0.0], [0.0, 6.557, 0.0], [0.0, 0.0, 6.557]], "supercell_ang": [[0.0, 0.0, 13.115], [13.115, 0.0, 0.0], [0.0, 13.115, 0.0]], "atoms": ["Sb 0.00 0.00 0.00 → 0.67 -0.55 -0.65", "Te -1.71 1.89 1.74 → -1.35 1.43 1.35", "Cd 0.01 3.47 0.01 → 0.05 3.50 -0.04", "Te 1.68 -1.66 1.69 → 1.67 -1.58 1.85", "Te -1.69 -1.68 -1.68 → -1.83 -1.58 -1.65", "Cd -3.47 3.48 -0.03 → -3.30 3.26 0.03", "Cd 0.06 3.49 3.49 → -0.01 3.26 3.31", "Te 1.74 1.90 -1.71 → 1.79 2.05 -1.77", "Cd -3.43 -0.02 3.45 → -3.30 0.07 3.31"]}, "run_times": ["r²SCAN single point, in the DFT code, 2 runs (65 atoms): 57 to 58 s each on 16 vCPUs (Intel Xeon).", "HSE06 single point, in the DFT code, 2 runs (65 atoms): 493 to 499 s each on 16 vCPUs (Intel Xeon).", "RPA+ single point on r²SCAN's orbitals, in the DFT code, 2 runs (65 atoms): 6,876 to 8,833 s each on 32 vCPUs (Intel Xeon).", "RPA+ single point on HSE06's orbitals, in the DFT code, 2 runs (65 atoms): 6,959 to 7,796 s each on 60 vCPUs (Intel Xeon)."]}